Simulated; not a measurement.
{"formula": "Rb2NaNiF6", "space_group": "I4/mmm", "property": "phonon spectrum", "method": {"name": "harmonic phonons by finite displacements in r²SCAN+U", "program": "Our DFT code for the forces and phonopy 4.13 for the interpolation, with our own scripts for the force constants and sums", "known_error": "In our tests of r²SCAN, 11 of 136 crystals with a measured structure had an imaginary mode, and in 7 crystals whose lowest mode was at 20i to 73i cm⁻¹, VASP's lay within 9 cm⁻¹ of it."}, "notes": ["The force constants are from frozen waves at 4 distinct wavevectors, on a superlattice that is at least 11 Å across.", "The LO–TO splitting is from Born charges and ε∞ found by perturbation theory in our DFT code with PBEsol+U, on the crystal as relaxed in PBEsol+U, with a U of 6.2 eV on Ni, so the longitudinal modes and the highest frequency are less sure than the rest.", "The optical frequencies at Γ are without the shift of the longitudinal modes.", "The zone's boundary is listed only where a wave doubles the cell.", "The dispersion's lines are in the reciprocal axes of the conventional cell, and run from Γ up to the wave that doubles the primitive cell. A point with * is interpolated, which is least sure for the lowest branches, and can make a real mode imaginary. At ζ = 0 the longitudinal modes have their shift for that direction. A mode with * that lies below the lowest calculated one may be the interpolation's own error.", "A negative frequency is an imaginary one.", "Wavevectors q are in the reciprocal axes of the conventional cell.", "The remaining notes are on the crystal's structure and ground state.", "In our tests on five chlorides and bromides, the gap in r²SCAN with a U was up to 1.5 eV too narrow. We have tested no fluoride, whose gap may be several eV too narrow.", "r²SCAN+U can choose the wrong magnetic order, or give one to a crystal that really has none.", "With a U, an order of the d orbitals can distort a crystal far more than it really does."], "caution": "Some of these results are doubtful; see the notes after them.", "structure": {"cell": {"a": 5.941, "c": 8.189}, "sites": [["Rb", "4d", 0, 0.5, 0.25], ["Na", "2a", 0, 0, 0], ["Ni", "2b", 0, 0, 0.5], ["F", "4e", 0, 0, 0.2813], ["F", "8h", 0.2702, 0.2702, 0]], "relaxed_in": "r²SCAN+U (U = 2.4 eV on Ni)", "starting_structure": "a calculated one from the Materials Project"}, "values": {"has_imaginary_modes": true, "most_imaginary_frequency_cm-1": -71, "most_imaginary_at": "q = (0, 0, 1)", "highest_frequency_cm-1": 647, "optical_frequencies_at_gamma_cm-1": [-42, 97, 97, 99, 108, 108, 116, 117, 119, 119, 200, 210, 212, 212, 220, 220, 251, 270, 270, 291, 321, 321, 444, 457, 457, 543, 611], "highest_longitudinal_frequency_at_gamma_cm-1": 647, "frequencies_at_zone_boundary_cm-1": {"q = (0, 0, 1)": [-71, 81, 81, 83, 88, 88, 104, 104, 120, 121, 133, 133, 140, 190, 216, 216, 218, 221, 221, 258, 258, 275, 306, 321, 321, 458, 458, 465, 542, 622], "q = (1/2, 0, 1/2)": [42, 70, 71, 83, 97, 98, 118, 123, 124, 125, 126, 141, 169, 198, 209, 210, 210, 219, 230, 250, 265, 288, 289, 314, 326, 447, 451, 483, 543, 624], "q = (1/2, 1/2, 0)": [78, 80, 84, 88, 91, 99, 105, 107, 112, 133, 133, 148, 196, 203, 205, 220, 233, 234, 235, 258, 269, 287, 290, 321, 332, 445, 458, 471, 542, 612]}, "dispersion_cm-1": {"(ζ, 0, 0)": {"ζ = 0": [-42, 0, 0, 0, 97, 97, 99, 108, 108, 116, 117, 119, 137, 200, 210, 212, 219, 220, 251, 251, 270, 270, 291, 321, 322, 444, 457, 508, 543, 611], "ζ = 1/2*": [12, 66, 88, 89, 96, 101, 115, 115, 119, 127, 132, 139, 171, 197, 210, 210, 215, 215, 230, 260, 264, 273, 295, 314, 326, 448, 448, 498, 545, 614], "ζ = 1": [-71, 81, 81, 83, 88, 88, 104, 104, 120, 121, 133, 133, 140, 190, 216, 216, 218, 221, 221, 258, 258, 275, 306, 321, 321, 458, 458, 465, 542, 622]}, "(ζ, ζ, 0)": {"ζ = 0": [-42, 0, 0, 0, 97, 97, 99, 108, 108, 116, 117, 119, 137, 200, 210, 212, 219, 220, 251, 251, 270, 270, 291, 321, 322, 444, 457, 508, 543, 611], "ζ = 1/4*": [49, 49, 66, 91, 93, 96, 110, 112, 114, 122, 132, 133, 180, 199, 209, 214, 215, 223, 239, 247, 265, 278, 290, 321, 325, 446, 458, 492, 544, 611], "ζ = 1/2": [78, 80, 84, 88, 91, 99, 105, 107, 112, 133, 133, 148, 196, 203, 205, 220, 233, 234, 235, 258, 269, 287, 290, 321, 332, 445, 458, 471, 542, 612]}, "(0, 0, ζ)": {"ζ = 0": [-42, 0, 0, 0, 97, 97, 99, 108, 108, 116, 119, 119, 135, 210, 212, 212, 220, 220, 244, 251, 270, 270, 298, 321, 321, 444, 457, 457, 543, 647], "ζ = 1/2*": [-72, 50, 50, 83, 92, 94, 94, 111, 111, 117, 122, 122, 148, 212, 214, 215, 215, 220, 220, 263, 265, 265, 303, 321, 321, 453, 456, 456, 544, 636], "ζ = 2/3*": [-75, 65, 65, 88, 92, 92, 101, 108, 108, 118, 127, 127, 150, 197, 216, 216, 216, 220, 220, 262, 262, 269, 305, 321, 321, 457, 457, 459, 544, 630], "ζ = 1": [-71, 81, 81, 83, 88, 88, 104, 104, 120, 121, 133, 133, 140, 190, 216, 216, 218, 221, 221, 258, 258, 275, 306, 321, 321, 458, 458, 465, 542, 622]}}, "density_of_states": {"bin_width_cm-1": 40, "percent_of_modes": [1, 7, 20, 13, 4, 18, 10, 6, 5, 0, 0, 9, 1, 3, 0, 3, 0], "percent_imaginary": 0.6}, "mean_frequency_cm-1": null, "zero_point_energy_meV_per_atom": null, "vibrational_entropy_J_per_K_mol_atoms": null, "isochoric_heat_capacity_J_per_K_mol_atoms": null}, "ground_state": {"method": "r²SCAN+U", "program": "our DFT code", "energy_above_hull_meV_per_atom": 0, "magnetic_order": "ferromagnetic", "kind_of_order_is_decided_in_this_method": false}, "notes_on_the_results": {"notes": ["There are imaginary modes at 2 of the 4 wavevectors that were calculated. The lowest calculated mode is 71i cm⁻¹ at the zone-boundary point q = (0, 0, 1). It has 100% of its kinetic energy on F, and moves the atoms mostly perpendicular to c. F moves furthest. So the crystal would distort at 0 K, unless zero-point motion prevents it. Heat can make such a structure stable, which harmonic phonons can't show.", "The sums over the modes don't count as values, since they need every mode to be real. With every imaginary mode, which is 0.6% of all, taken as a real one of the same size, the sums over the zone give a mean frequency of 231 cm⁻¹, a zero-point energy of 43.0 meV per atom, and at 298 K an entropy of 29.0 and a heat capacity of 21.9 J/(K·mol of atoms). The lowest gap in the spectrum runs from 306 to 314 cm⁻¹.", "The forces are those of its calculated ferromagnetic order at 0 K.", "Its d or f orbitals are ordered, and how its modes split depends on which of their states the search found.", "The remaining notes are on the crystal's structure and ground state.", "The crystal's relaxation began in space group Fm-3m with 10 atoms in the primitive cell, and didn't keep that symmetry.", "The magnetic order is undecided, since the lowest states are too close to rank with confidence.", "The gap depends on the order: in r²SCAN+U and on the same k-points, another state, with opposed spins and no net moment, has a gap that is 0.23 eV wider."]}, "run_times": {"this_property": ["Our DFT code, r²SCAN+U single point (10 atoms, 8×8×8 k-mesh, spin-polarised): 27 s on 4 vCPUs (AMD EPYC).", "Our DFT code, r²SCAN+U single point, 30 runs (spin-polarised): from 46 s (10 atoms, 8×8×8 k-mesh) to 2.7 min (20 atoms, 256 k-points) on 16 vCPUs, summing to 46 min.", "Our DFT code, PBEsol+U single point, 5 runs (10 atoms, spin-polarised): from 7 s (75 k-points) to 16 s (7×7×7 k-mesh) on 4 vCPUs (AMD EPYC), summing to 44 s.", "Our DFT code, PBEsol+U search for the lowest filling of the orbitals, 2 runs (10 atoms, 16 k-points, spin-polarised, light settings): 3 to 12 s each on 4 vCPUs (AMD EPYC).", "Our DFT code, PBEsol+U relaxation (10 atoms, 75 k-points, spin-polarised, 7 steps): 16 s on 4 vCPUs (AMD EPYC).", "Our DFT code, PBEsol+U single point with band energies (10 atoms, 7×7×7 k-mesh, bands at 96 k-points, spin-polarised): 10 s on 16 vCPUs (AMD EPYC).", "Our DFT code, PBEsol+U single point with band energies, 2 runs (10 atoms, 7×7×7 k-mesh, spin-polarised): 13 s (bands at 11 k-points) and 15 s (bands at 16 k-points) on 4 vCPUs (AMD EPYC).", "Our DFT code, PBEsol+U DFPT permittivity and Born charges with their ground state (10 atoms, 144 k-points, further k-points of its own for the field's response, spin-polarised): 19 s on 16 vCPUs (AMD EPYC).", "phonopy, phonon spectrum and thermal properties from given force constants (10 atoms): 2 s on 4 vCPUs (AMD EPYC).", "phonopy, phonon density of states from given force constants (10 atoms): 2 s on 4 vCPUs (AMD EPYC).", "phonopy, phonon dispersion from given force constants (10 atoms): 2 s on 4 vCPUs (AMD EPYC).", "Together these used 13 vCPU-hours."]}}